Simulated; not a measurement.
{"material": "R-3m Bi₃Se₄(0001) on I4/mmm XeF₂(110)", "family": "metals on semiconductors and insulators", "design": {"substrate": "XeF2", "film": "Bi3Se4", "fit": 1}, "method": "One abrupt interface between two stoichiometric slabs in vacuum, at 0 K, with the film strained to the substrate. Indices are on the axes of each space group's standard setting. Each crystal was relaxed beforehand in r²SCAN+rVV10 in VASP. The learned potential PET-MAD ranked its faces and endings, and with D3 chose the arrangement, and but for magnetic metals and some other magnets set the film's thinning and inner displacements and each slab's far face, which DFT holds as they are. r²SCAN+rVV10 in our DFT code (PAW, 480 eV, dipole correction) relaxed up to 6 Å on each side of the interface, and the same atoms of each slab alone, for up to three pairs of endings. The values are those of the pair with the highest work of separation less the cost of its two cuts, which is the potential's less what the bare slabs gain in DFT. Band edges are those of the unstrained bulk crystals in HSE06, plus any spin–orbit shift from r²SCAN in VASP, lined up by the atoms' potentials in each slab's middle, and followed to the interface along any field there.", "check_against_measurements": {"summary": "The barriers were compared with published measurements on 249 pairs, whatever face was measured and with a pair's two barriers related by its measured gap, and were 0.45 eV off for electrons and 0.53 for holes (root mean square), with the largest misses on wide gaps. Their differences between two substrates under one metal beat predicting none, though for electrons only narrowly without the gaps of over 5 eV, but those between two metals on one substrate didn't: they were 0.44 eV off against 0.38, though 70% of those measured at 0.2 eV or more had the right sign. The works were compared with those of 62 pairs, mostly from liquid drops on ceramics or glass and then raised by 28% (the median by which the solid metals' calculated surface energies exceed their liquids' measured surface tensions), and were 0.76 J/m² too high on average, most of all on nitrides, SiC and diamond, and their differences were worse than predicting none (1.04 against 0.54 J/m²). The dipole is unchecked. Where two metals' barriers were calculated to differ by 0.65 eV or more, the measured difference was typically a third of that, so a ranking of metals is the calculation's, and may not hold in real contacts. The 25 electron barriers that were calculated at 0.6 eV or less, with 1.5 eV or more for holes, were 0.5 eV too low on average. About a fifth of the library was added after this comparison: most of its magnets, ordered alloys and semimetals, every crystal of over 24 atoms, and those with Pr, Nd or a noble gas. Eleven electron barriers with those metals, seven of them Cr's, were then 0.77 eV off, or 0.43 without Cr on BN, which was 2.2 eV too low. Three more were stopped unfinished.", "properties": {"electron barrier": {"bar": "missed, with an error in a change of substrate of 0.63 eV, against a bar of 0.40 and 1.31 for predicting no change", "least_change_taken_as_resolved": "0.65 eV"}, "hole barrier": {"bar": "missed, with an error in a change of substrate of 0.80 eV, against a bar of 0.40 and 1.71 for predicting no change", "least_change_taken_as_resolved": "0.8 eV"}}, "failed": {"a barrier's change between two metals on one substrate": "an error of 0.44 eV, against a bar of 0.40 and 0.38 for predicting no change", "work of separation": "an error in a change of 1.04 J/m², against a bar of 0.45 and 0.54 for predicting no change"}}, "known_limit": "Against measurements of liquid metals on crystals with a gap, this method's works of separation did worse than predicting no change. They are those of ideal, clean faces, and can be many times the measured ones, above all on diamond, SiC and nitrides. Our DFT code often warns that a k-mesh, which is shifted off Γ, lacks the crystal's symmetry. For 107 bulk crystals with that warning, the HSE06 gaps were within 0.1 eV of VASP's. Its effect on the slabs is untested.", "warnings": ["Nothing tests how far the two crystals would react in time, or whether this interface could be grown. Other faces, endings or oxygen contents can give very different values."], "substrate": {"formula": "XeF2", "space_group": "I4/mmm", "lattice_lengths_A": [4.113, 4.113, 7.028], "face": "(110)", "cells_in_the_ending": 1, "outer_planes_before_relaxing": "XeF₂, XeF₂ at 2.9 Å", "on_the_relaxed_bare_face": "each element's outermost atom lies at a depth of 0.0 Å for F and 0.0 Å for Xe", "hse06_gap_eV": 3.88, "r2scan_rvv10_gap_without_spin_orbit_coupling_eV": 2.94, "spin_orbit_coupling_included": true, "bare_ionisation_energy_eV": 7.85, "bare_electron_affinity_eV": 3.97}, "film": {"formula": "Bi3Se4", "space_group": "R-3m", "lattice_lengths_A": [4.327, 4.327, 37.874], "face": "(0001)", "cells_in_the_ending": 1, "outer_planes_before_relaxing": "Se, Bi at 1.4 Å", "on_the_relaxed_bare_face": "each element's outermost atom lies at a depth of 0.0 Å for Se and 1.4 Å for Bi", "note": "The lattice lengths are the unstrained crystal's, and the bare levels the strained film's.", "bare_work_function_eV": 4.7}, "fit": "10 cells of Bi₃Se₄(0001) on 8 of XeF₂(110), with [41-50] along [1-10], in 163.5 Å² and 238 atoms; the film is strained by +3.6% and −2.7% in the plane and −0.4% along its normal", "values": {"electron_barrier_eV": 0.64, "hole_barrier_eV": 3.24, "work_of_separation_J_per_m2": 0.17, "shortest_distance_across_A": 3.46, "interface_dipole_eV": 0.09}, "standard_errors": {}, "definitions": {"electron_barrier_eV": "The substrate's conduction edge less the Fermi level.", "hole_barrier_eV": "The Fermi level less the substrate's valence edge.", "work_of_separation_J_per_m2": "The energy to part the interface into two relaxed slabs, with the film still strained.", "shortest_distance_across_A": "The shortest distance between an atom of the substrate and one of the film.", "interface_dipole_eV": "How far joining raises the film's levels against the substrate's, from where a common vacuum level puts them."}, "search": ["the learned potential PET-MAD, with D3's dispersion, relaxed 32 placings, and has a work of separation of 0.32 J/m² for this one", "XeF₂ ends, before relaxing and in one cell of its face, in XeF₂, XeF₂ at 2.9 Å", "Bi₃Se₄ ends, before relaxing and in one cell of its face, in Se, Bi at 1.4 Å"], "other_endings": [], "bonding": "shortest distance across 3.46 Å (Se–F, the film's atom first); contacts within 1.17 times their covalent radii and 0.7 Å of both atoms' shortest: none", "structure": {"cell_A": [[-7.416, -8.962, 0.0], [7.12, -13.442, 0.0], [0.0, 0.0, 44.8]], "symbols": "Xe F F Xe F F Xe F F Xe F F Xe F F Xe F F Xe F F Xe F F Xe F F Xe F F Xe F F Xe F F Xe F F Xe F F Xe F F Xe F F Xe F F Xe F F Xe F F Xe F F Xe F F Xe F F Xe F F Xe F F Xe F F Xe F F Xe F F Xe F F Xe F F Xe F F Xe F F Xe F F Xe F F Xe F F Xe F F Xe F F Xe F F Xe F F Xe F F Xe F F Xe F F Xe F F Xe F F Xe F F Xe F F Xe F F Xe F F Xe F F Xe F F Xe F F Xe F F Xe F F Xe F F Xe F F Xe F F Xe F F Se Bi Se Bi Se Bi Se Se Bi Se Bi Se Bi Se Se Bi Se Bi Se Bi Se Se Bi Se Bi Se Bi Se Se Bi Se Bi Se Bi Se Se Bi Se Bi Se Bi Se Se Bi Se Bi Se Bi Se Se Bi Se Bi Se Bi Se Se Bi Se Bi Se Bi Se Se Bi Se Bi Se Bi Se", "substrate_atoms": 168, "positions_from_the_learned_potential_A": [[3.41, -17.92, 7.0], [1.85, -16.63, 6.99], [-0.45, -14.73, 6.96], [0.7, -15.69, 10.0], [-0.86, -14.39, 9.98], [2.27, -16.98, 9.99], [3.41, -17.92, 12.98], [1.85, -16.63, 12.98], [-0.44, -14.73, 12.98], [0.7, -15.68, 15.88], [-0.85, -14.39, 15.88], [2.26, -16.97, 15.88], [3.41, -17.92, 18.79], [1.85, -16.63, 18.79], [-0.44, -14.73, 18.79], [0.7, -15.69, 21.83], [-0.85, -14.38, 21.87], [2.27, -16.99, 21.84], [-1.16, -17.91, 24.83], [1.93, -16.57, 25.0], [-0.41, -14.71, 25.0], [2.55, -13.44, 7.0], [0.99, -12.15, 6.99], [-1.3, -10.25, 6.96], [-0.15, -11.2, 10.0], [-1.72, -9.91, 9.98], [1.41, -12.5, 9.99], [2.56, -13.44, 12.98], [1.0, -12.15, 12.98], [-1.3, -10.25, 12.98], [-0.15, -11.2, 15.88], [-1.71, -9.91, 15.88], [1.41, -12.49, 15.88], [2.56, -13.44, 18.79], [1.0, -12.15, 18.79], [-1.3, -10.25, 18.79], [-0.16, -11.21, 21.77], [-1.72, -9.91, 21.84], [1.41, -12.5, 21.76], [-1.98, -13.41, 24.86], [1.06, -12.12, 24.78], [-1.28, -10.25, 24.82], [1.7, -8.96, 7.0], [0.14, -7.67, 6.99], [-2.15, -5.77, 6.96], [-1.01, -6.72, 10.0], [-2.57, -5.43, 9.98], [0.56, -8.02, 9.99], [1.71, -8.96, 12.98], [0.15, -7.67, 12.98], [-2.15, -5.77, 12.98], [-1.0, -6.72, 15.88], [-2.56, -5.43, 15.88], [0.56, -8.01, 15.88], [1.71, -8.96, 18.79], [0.15, -7.67, 18.79], [-2.15, -5.77, 18.79], [-1.02, -6.73, 21.72], [-2.59, -5.42, 21.79], [0.55, -8.02, 21.7], [-2.85, -8.95, 24.84], [0.13, -7.67, 24.64], [-2.12, -5.79, 24.7], [0.85, -4.48, 7.0], [-0.71, -3.19, 6.99], [4.12, -14.73, 6.96], [5.26, -15.69, 10.0], [3.7, -14.39, 9.98], [-0.29, -3.53, 9.99], [0.85, -4.48, 12.98], [-0.71, -3.19, 12.98], [4.12, -14.73, 12.98], [5.27, -15.68, 15.88], [3.71, -14.39, 15.88], [-0.3, -3.53, 15.88], [0.85, -4.48, 18.79], [-0.71, -3.19, 18.79], [4.12, -14.73, 18.79], [5.26, -15.68, 21.69], [3.7, -14.38, 21.71], [-0.29, -3.53, 21.69], [-3.66, -4.46, 24.78], [-0.76, -3.19, 24.6], [4.19, -14.72, 24.61], [7.12, -13.44, 7.0], [5.55, -12.15, 6.99], [3.26, -10.25, 6.96], [4.41, -11.2, 10.0], [2.84, -9.91, 9.98], [5.97, -12.5, 9.99], [7.12, -13.44, 12.98], [5.56, -12.15, 12.98], [3.26, -10.25, 12.98], [4.41, -11.2, 15.88], [2.86, -9.91, 15.88], [5.97, -12.49, 15.88], [7.12, -13.44, 18.79], [5.56, -12.15, 18.79], [3.26, -10.25, 18.79], [4.44, -11.19, 21.7], [2.87, -9.9, 21.69], [6.01, -12.49, 21.76], [2.63, -13.41, 24.6], [5.53, -12.12, 24.65], [3.31, -10.22, 24.62], [-1.15, -17.92, 7.0], [-2.71, -16.63, 6.99], [2.41, -5.77, 6.96], [3.55, -6.72, 10.0], [1.99, -5.43, 9.98], [-2.3, -16.98, 9.99], [-1.15, -17.92, 12.98], [-2.71, -16.63, 12.98], [2.41, -5.77, 12.98], [3.56, -6.72, 15.88], [2.0, -5.43, 15.88], [-2.3, -16.97, 15.88], [-1.15, -17.92, 18.79], [-2.71, -16.63, 18.79], [2.41, -5.77, 18.79], [-3.83, -15.67, 21.76], [2.01, -5.42, 21.75], [-2.27, -16.97, 21.82], [1.72, -8.95, 24.51], [-2.7, -16.59, 24.77], [2.39, -5.76, 24.75], [-2.01, -13.44, 7.0], [-3.57, -12.15, 6.99], [-5.86, -10.25, 6.96], [-4.72, -11.2, 10.0], [-6.28, -9.91, 9.98], [-3.15, -12.5, 9.99], [-2.0, -13.44, 12.98], [-3.56, -12.15, 12.98], [-5.86, -10.25, 12.98], [-4.71, -11.2, 15.88], [-6.27, -9.91, 15.88], [-3.15, -12.49, 15.88], [-2.0, -13.44, 18.79], [-3.56, -12.15, 18.79], [-5.86, -10.25, 18.79], [-4.69, -11.2, 21.8], [-6.26, -9.91, 21.82], [-3.13, -12.49, 21.85], [0.81, -4.49, 24.57], [-3.55, -12.13, 24.89], [-5.92, -10.28, 24.93], [-2.86, -8.96, 7.0], [-4.42, -7.67, 6.99], [0.41, -19.21, 6.96], [1.55, -20.17, 10.0], [-0.01, -18.87, 9.98], [-4.0, -8.02, 9.99], [-2.86, -8.96, 12.98], [-4.41, -7.67, 12.98], [0.41, -19.21, 12.98], [1.56, -20.16, 15.88], [-0.0, -18.87, 15.88], [-4.0, -8.01, 15.88], [-2.86, -8.96, 18.79], [-4.41, -7.67, 18.79], [0.41, -19.21, 18.79], [1.56, -20.16, 21.82], [0.0, -18.86, 21.85], [-4.0, -8.02, 21.86], [7.06, -13.46, 24.72], [-4.41, -7.64, 25.01], [0.39, -19.23, 25.02], [-2.53, -15.72, 37.84], [-3.68, -13.47, 36.46], [-1.18, -13.45, 34.48], [-2.3, -11.2, 32.86], [-3.5, -13.43, 31.29], [-1.03, -13.42, 29.29], [-2.15, -11.14, 27.9], [4.83, -11.24, 37.84], [3.68, -8.99, 36.46], [-1.24, -17.93, 34.48], [-2.36, -15.68, 32.86], [3.87, -8.97, 31.26], [-1.07, -17.92, 29.24], [-2.22, -15.66, 27.89], [1.15, -13.48, 37.84], [-0.0, -11.23, 36.46], [2.5, -11.21, 34.48], [1.38, -8.96, 32.86], [0.18, -11.18, 31.26], [2.68, -11.21, 29.26], [1.52, -8.92, 27.99], [-6.09, -9.0, 37.84], [-0.12, -20.2, 36.46], [-4.74, -6.73, 34.48], [1.26, -17.92, 32.86], [0.06, -20.16, 31.24], [-4.54, -6.66, 29.24], [1.38, -17.89, 27.86], [4.77, -15.72, 37.84], [3.62, -13.47, 36.46], [6.12, -13.45, 34.48], [5.0, -11.2, 32.86], [3.81, -13.44, 31.24], [6.31, -13.42, 29.21], [5.12, -11.2, 27.83], [1.09, -17.96, 37.84], [-0.06, -15.71, 36.46], [2.44, -15.69, 34.48], [1.32, -13.44, 32.86], [0.13, -15.68, 31.25], [2.62, -15.67, 29.21], [1.39, -13.42, 27.91], [1.26, -4.51, 37.84], [0.12, -2.27, 36.46], [-4.8, -11.21, 34.48], [-5.92, -8.96, 32.86], [0.29, -2.22, 31.25], [-4.58, -11.13, 29.3], [-5.71, -8.91, 27.9], [-2.41, -6.76, 37.84], [-3.56, -4.51, 36.46], [-1.06, -4.49, 34.48], [4.94, -15.68, 32.86], [-3.37, -4.44, 31.25], [-0.88, -4.42, 29.23], [5.09, -15.65, 27.8], [1.21, -9.0, 37.84], [0.06, -6.75, 36.46], [2.56, -6.73, 34.48], [1.44, -4.48, 32.86], [0.23, -6.69, 31.26], [2.77, -6.69, 29.31], [1.65, -4.43, 27.97], [-2.47, -11.24, 37.84], [-3.62, -8.99, 36.46], [-1.12, -8.97, 34.48], [-2.24, -6.72, 32.86], [-3.44, -8.92, 31.28], [-0.96, -8.9, 29.28], [-2.08, -6.66, 27.85]], "relaxed_positions_A": [[3.41, -17.92, 7.0], [1.85, -16.63, 6.99], [-0.45, -14.73, 6.96], [0.7, -15.69, 10.0], [-0.86, -14.39, 9.98], [2.27, -16.98, 9.99], [3.41, -17.92, 12.98], [1.85, -16.63, 12.98], [-0.44, -14.73, 12.98], [0.7, -15.68, 15.88], [-0.85, -14.39, 15.88], [2.26, -16.97, 15.88], [3.41, -17.92, 18.79], [1.85, -16.63, 18.79], [-0.44, -14.73, 18.79], [0.7, -15.68, 21.79], [-0.85, -14.39, 21.81], [2.25, -16.96, 21.78], [-1.15, -17.91, 24.76], [1.9, -16.61, 24.79], [-0.45, -14.7, 24.83], [2.55, -13.44, 7.0], [0.99, -12.15, 6.99], [-1.3, -10.25, 6.96], [-0.15, -11.2, 10.0], [-1.72, -9.91, 9.98], [1.41, -12.5, 9.99], [2.56, -13.44, 12.98], [1.0, -12.15, 12.98], [-1.3, -10.25, 12.98], [-0.15, -11.2, 15.88], [-1.71, -9.91, 15.88], [1.41, -12.49, 15.88], [2.56, -13.44, 18.79], [1.0, -12.15, 18.79], [-1.3, -10.25, 18.79], [-0.16, -11.2, 21.75], [-1.71, -9.92, 21.77], [1.4, -12.48, 21.72], [-2.01, -13.42, 24.79], [1.05, -12.15, 24.68], [-1.3, -10.23, 24.74], [1.7, -8.96, 7.0], [0.14, -7.67, 6.99], [-2.15, -5.77, 6.96], [-1.01, -6.72, 10.0], [-2.57, -5.43, 9.98], [0.56, -8.02, 9.99], [1.71, -8.96, 12.98], [0.15, -7.67, 12.98], [-2.15, -5.77, 12.98], [-1.0, -6.72, 15.88], [-2.56, -5.43, 15.88], [0.56, -8.01, 15.88], [1.71, -8.96, 18.79], [0.15, -7.67, 18.79], [-2.15, -5.77, 18.79], [-1.03, -6.72, 21.72], [-2.58, -5.44, 21.74], [0.53, -8.0, 21.68], [-2.85, -8.94, 24.79], [0.17, -7.69, 24.55], [-2.14, -5.75, 24.63], [0.85, -4.48, 7.0], [-0.71, -3.19, 6.99], [4.12, -14.73, 6.96], [5.26, -15.69, 10.0], [3.7, -14.39, 9.98], [-0.29, -3.53, 9.99], [0.85, -4.48, 12.98], [-0.71, -3.19, 12.98], [4.12, -14.73, 12.98], [5.27, -15.68, 15.88], [3.71, -14.39, 15.88], [-0.3, -3.53, 15.88], [0.85, -4.48, 18.79], [-0.71, -3.19, 18.79], [4.12, -14.73, 18.79], [5.26, -15.68, 21.68], [3.7, -14.4, 21.68], [-0.31, -3.52, 21.67], [-3.68, -4.46, 24.71], [-0.74, -3.2, 24.52], [4.15, -14.72, 24.53], [7.12, -13.44, 7.0], [5.55, -12.15, 6.99], [3.26, -10.25, 6.96], [4.41, -11.2, 10.0], [2.84, -9.91, 9.98], [5.97, -12.5, 9.99], [7.12, -13.44, 12.98], [5.56, -12.15, 12.98], [3.26, -10.25, 12.98], [4.41, -11.2, 15.88], [2.86, -9.91, 15.88], [5.97, -12.49, 15.88], [7.12, -13.44, 18.79], [5.56, -12.15, 18.79], [3.26, -10.25, 18.79], [4.44, -11.2, 21.69], [2.88, -9.92, 21.66], [5.99, -12.48, 21.7], [2.61, -13.43, 24.58], [5.55, -12.15, 24.59], [3.28, -10.23, 24.53], [-1.15, -17.92, 7.0], [-2.71, -16.63, 6.99], [2.41, -5.77, 6.96], [3.55, -6.72, 10.0], [1.99, -5.43, 9.98], [-2.3, -16.98, 9.99], [-1.15, -17.92, 12.98], [-2.71, -16.63, 12.98], [2.41, -5.77, 12.98], [3.56, -6.72, 15.88], [2.0, -5.43, 15.88], [-2.3, -16.97, 15.88], [-1.15, -17.92, 18.79], [-2.71, -16.63, 18.79], [2.41, -5.77, 18.79], [-3.83, -15.67, 21.73], [2.02, -5.44, 21.7], [-2.29, -16.96, 21.74], [1.72, -8.96, 24.48], [-2.69, -16.63, 24.66], [2.37, -5.75, 24.64], [-2.01, -13.44, 7.0], [-3.57, -12.15, 6.99], [-5.86, -10.25, 6.96], [-4.72, -11.2, 10.0], [-6.28, -9.91, 9.98], [-3.15, -12.5, 9.99], [-2.0, -13.44, 12.98], [-3.56, -12.15, 12.98], [-5.86, -10.25, 12.98], [-4.71, -11.2, 15.88], [-6.27, -9.91, 15.88], [-3.15, -12.49, 15.88], [-2.0, -13.44, 18.79], [-3.56, -12.15, 18.79], [-5.86, -10.25, 18.79], [-4.69, -11.2, 21.77], [-6.25, -9.92, 21.76], [-3.15, -12.49, 21.79], [0.81, -4.48, 24.54], [-3.56, -12.15, 24.78], [-5.91, -10.25, 24.75], [-2.86, -8.96, 7.0], [-4.42, -7.67, 6.99], [0.41, -19.21, 6.96], [1.55, -20.17, 10.0], [-0.01, -18.87, 9.98], [-4.0, -8.02, 9.99], [-2.86, -8.96, 12.98], [-4.41, -7.67, 12.98], [0.41, -19.21, 12.98], [1.56, -20.16, 15.88], [-0.0, -18.87, 15.88], [-4.0, -8.01, 15.88], [-2.86, -8.96, 18.79], [-4.41, -7.67, 18.79], [0.41, -19.21, 18.79], [1.56, -20.16, 21.8], [0.01, -18.87, 21.8], [-4.01, -8.0, 21.81], [7.09, -13.44, 24.65], [-4.4, -7.66, 24.86], [0.39, -19.2, 24.86], [-2.53, -15.74, 37.89], [-3.68, -13.5, 36.51], [-1.18, -13.47, 34.53], [-2.3, -11.22, 32.91], [-3.51, -13.42, 31.33], [-0.99, -13.43, 29.38], [-2.14, -11.15, 28.0], [4.82, -11.26, 37.89], [3.67, -9.02, 36.51], [-1.24, -17.96, 34.53], [-2.36, -15.7, 32.91], [3.85, -8.97, 31.32], [-1.04, -17.92, 29.35], [-2.21, -15.65, 28.0], [1.14, -13.5, 37.89], [-0.01, -11.26, 36.51], [2.5, -11.23, 34.53], [1.38, -8.98, 32.91], [0.15, -11.19, 31.3], [2.71, -11.2, 29.36], [1.53, -8.91, 28.06], [-6.09, -9.02, 37.89], [-0.12, -20.22, 36.51], [-4.74, -6.75, 34.53], [1.26, -17.94, 32.91], [0.04, -20.17, 31.29], [-4.52, -6.68, 29.33], [1.39, -17.87, 27.97], [4.76, -15.74, 37.89], [3.61, -13.5, 36.51], [6.12, -13.47, 34.53], [5.0, -11.22, 32.91], [3.78, -13.45, 31.3], [6.34, -13.43, 29.32], [5.14, -11.18, 27.96], [1.08, -17.98, 37.89], [-0.06, -15.74, 36.51], [2.44, -15.72, 34.53], [1.32, -13.46, 32.91], [0.1, -15.68, 31.29], [2.65, -15.66, 29.32], [1.42, -13.39, 27.99], [1.26, -4.54, 37.89], [0.11, -2.3, 36.51], [-4.8, -11.23, 34.53], [-5.92, -8.98, 32.91], [0.27, -2.23, 31.3], [-4.56, -11.16, 29.38], [-5.74, -8.91, 27.98], [-2.42, -6.78, 37.89], [-3.57, -4.54, 36.51], [-1.06, -4.51, 34.53], [4.94, -15.7, 32.91], [-3.4, -4.46, 31.29], [-0.86, -4.44, 29.33], [5.08, -15.63, 27.92], [1.2, -9.02, 37.89], [0.05, -6.78, 36.51], [2.56, -6.75, 34.53], [1.44, -4.5, 32.91], [0.21, -6.7, 31.3], [2.79, -6.7, 29.41], [1.63, -4.44, 28.05], [-2.48, -11.26, 37.89], [-3.62, -9.02, 36.51], [-1.12, -8.99, 34.53], [-2.24, -6.74, 32.91], [-3.46, -8.93, 31.31], [-0.93, -8.92, 29.38], [-2.09, -6.65, 27.97]], "largest_force_eV_per_A": 0.067}, "notes_on_the_results": {"warnings": ["XeF₂ relaxed to a volume 9% under that of the measured structure from which it started."]}, "run_times": ["structure search with the learned potential PET-MAD and D3 (238 atoms): 719 s on 16 vCPUs (Intel Xeon).", "r²SCAN+rVV10 potentials and edges of a bulk crystal in our DFT code (3 atoms): 5 s on 16 vCPUs (AMD EPYC).", "HSE06 band edges of a bulk crystal in our DFT code (3 atoms): 7 s on 16 vCPUs (AMD EPYC).", "r²SCAN+rVV10 relaxation of a slab in our DFT code, 3 runs (70 to 238 atoms): 98 to 841 s each on 16 vCPUs (Intel Xeon).", "r²SCAN+rVV10 single point of a slab in our DFT code (238 atoms): 178 s on 60 vCPUs (Intel Xeon).", "r²SCAN+rVV10 single point of a slab in our DFT code, 2 runs (70 to 168 atoms): 99 to 312 s each on 16 vCPUs (Intel Xeon)."]}